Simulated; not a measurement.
{"property": "core-level binding energies and their shifts (XPS)", "surface": "bare InP(110)", "species": "SiMe3(NHSiMe3) (hexamethyldisilazane), adsorbed whole. Its N is bonded to 1 In of the surface.", "structure_from": "r²SCAN+rVV10 in our DFT code relaxed it, after a search with a learned potential. It's the lowest structure found in which the adsorbate stays whole, and its reactions, which may lead lower, weren't searched for. In that functional it lies at -1.03 eV from the clean slab and the free adsorbate.", "series": ["Core levels after adsorption of trimethylsilyl compounds, Me3SiX, on bare InP(110), changing the group X", "Core levels after adsorption of SiMe3(NHSiMe3) on the bare (110) faces of zinc-blende semiconductors, changing the compound"], "slab": "The slab was cut from the bulk crystal, with 5 atomic layers and a bare, relaxed back. The lowest 2 are held. Here its cell has 30 In, 30 P, 2 Si, 6 C, 19 H and N in all, on 1.47 nm², which makes 0.68 of the added species per nm².", "definition": "A binding energy is the energy that takes one electron out of that atom's core shell, with the other electrons relaxed and the nuclei held, as in the main line of an X-ray photoelectron spectrum (XPS). It counts from the clean face's vacuum level, with the substrate's own lines held where they are on the clean face, as spectra are aligned in practice. A measured spectrum counts from the sample's Fermi level, and so lies several eV lower, so it's the distances between the lines here, the substrate's included, that compare with one. A shift is this line less the other, so that a positive one is a higher binding energy. Its initial-state part is the change in the depth of the shell's Kohn–Sham level without a hole, and its final-state part is the rest, which is negative where the hole is better screened. Satellites, multiplets and vibrations are left out.", "method": "Plane-wave PAW DFT in VASP 6.6.1, in r²SCAN, HSE06 and PBEsol, all on that one structure, with a cutoff of 450 eV, real-space projectors, Gaussian smearing of 0.05 eV, a shifted 2×2 mesh, and the Coulomb kernel cut off across the vacuum. The PAW files are In_d, P_GW, Si_GW, C, H and N_GW. Each energy is the difference of two self-consistent total energies, with and without the hole (ΔSCF). The hole is spherical and has no spin, and the rest of the core is frozen. The runs have no spin. The electron leaves the slab. Our own classical correction turns the thin slab, with a hole in every cell, into a thick solid with one hole. It treats the hole as a charge in a layered dielectric (after Komsa and Pasquarello, Phys. Rev. Lett. 110, 095505, 2013), whose permittivity is the slab's own answer to a field in r²SCAN. With a hole the bands' fillings are held, with few or no empty bands, so VASP's warnings of too few bands and of their order are expected. The energy is minimised until a step gains under 3 meV, or for at most 16 steps (twice, if those still gain over 30), in PBEsol from the ground state's orbitals, and then in each other functional from the last one's. That aims at the state which grows out of the ground state, though where the hole pulls an empty level down, electrons can drift into it. HSE06 took one point of that mesh, plus r²SCAN's change from there to the whole mesh. Charges are Bader's, from critic2, and count the hole's own. They're only a rough guide to a shift, since a hole makes its atom's basin swell, and the border between two atoms of one element moves easily. So a species' gain of Bader electrons overstates what the hole draws from the slab, most of all where its atom is bonded to the surface. A bond here is a distance within about 0.4 Å of the sum of two covalent radii.", "scale": "The calculation gives only differences, so each functional is made to match one measured line of each element, which no shift depends on: Si 2p3/2 at 107.1 eV in SiH4 gas (our estimate from the 107.3 eV that Ozaki et al., 2016 give for Si 2p, which we take for the doublet's centre); N 1s at 405.52 eV in NH3 gas (as given by Jana and Herbert, 2023); C 1s at 290.84 eV in CH4 gas (as given by Wang and Chong, 2025); In 3d5/2 at 443.9 eV from the Fermi level in indium (as given by the X-Ray Data Booklet), with HSE06 made to match r²SCAN on InMe3 gas instead; P 2p3/2 at 137.04 eV in PH3 gas (our estimate from the 136.87 eV of Perry et al., 1974, on a later calibration). ", "known_errors": "Our lab check was on bare and ended faces of Si, Ge, diamond and SiC, small organic molecules on Si and Ge, and bare III–V faces. r²SCAN missed 31 measured shifts between two lines of one element in one sample by 0.12 eV on average, or 25% of their mean size (HSE06 by 0.12 eV and PBEsol by 0.14 eV), and by 0.6 at most, and had the right sign in 24 of the 25 of 0.2 eV or more. It missed 6 distances between lines of unlike elements by 0.17 eV on average, or 0.06% (HSE06 by 0.16 eV and PBEsol by 0.24 eV), and by 0.3 at most. In a change of those from one species or surface to another it missed by 0.23 eV, or 25% of the changes' mean size. That met our own marks. It had no case like this one, with such a species on this sort of substrate, so these values' errors may be larger. The scale of In is set in a metallic crystal, and carries over to other materials less well. On such scales r²SCAN's binding energies of gases were off from measurements by -0.1 to +0.1 eV for Sn, -1.2 to -0.3 eV for Ti, -1.1 to -0.3 eV for Cr, +0.3 to +0.4 eV for Fe and +0.2 to +0.9 eV for Co (at most 0.3%), and no other element was tested. A distance between such a line and another element's has that error too, and shifts between like compounds should be surer. On the molecules by which we chose the PAW files, r²SCAN's shifts differed on average from those of all-electron PySCF, whose whole core relaxes, by 0.18 eV for Si (7%; 6 molecules; 0.11 eV in the final-state part alone), 0.04 eV for N (1%; 8 molecules; 0.02 eV in the final-state part alone), 0.05 eV for C (1%; 10 molecules; 0.03 eV in the final-state part alone), 0.04 eV for In (2%; 3 molecules; 0.08 eV in the final-state part alone) and 0.25 eV for P (7%; 6 molecules; 0.10 eV in the final-state part alone). In tests on a few insulators and semiconductors, a line moved by 0.03 eV on average and 0.16 at most with the holes twice as far apart, at the same coverage (21 holes, in PBEsol); by 0.03 eV on average and 0.10 at most with a thicker slab (9 holes, in PBEsol); by 0.01 eV on average and 0.08 at most with a finer k-mesh (15 holes, in PBEsol); by 0.03 eV on average and 0.13 at most with a cutoff of 600 eV and exact projectors (9 holes, in r²SCAN). Between our thin slabs of one compound, the distance of the substrate's own lines from each other varies by up to about 0.4 eV (0.7 in SrTiO₃). No shift of a surface species from a free molecule was checked against measurements, and such a one also has the error of the face's vacuum level. The lines are for this coverage, and include the field of the species in the other cells. In three PBEsol tests outside metals, a quarter of the coverage moved a line by 0.14 to 0.37 eV, or 14 to 27% of the species' change to the vacuum level. A line also depends on its structure: bonds 0.02 Å shorter moved one molecule's Hf 4f by 0.22 eV.", "substrate": {"about": "Its own lines are of a hole on one atom near the clean slab's middle, which is only 4 Å under its outermost atoms, moved by their initial-state shifts to the mean of that element's atoms there.", "binding_energy_eV": {"In 3d5/2": {"r²SCAN": 449.21, "HSE06": 449.18, "PBEsol": 449.12}, "P 2p3/2": {"r²SCAN": 133.32, "HSE06": 133.34, "PBEsol": 133.51}}, "electronic_permittivity_in_the_slab's_middle_in_r²SCAN": 10.0, "change_of_the_vacuum_level_from_the_clean_face's_in_r²SCAN_eV": -0.87}, "lines": [{"line": "Si 2p3/2", "atom": "Si1", "which_is": "Si in SiMe3(NHSiMe3), bonded to N and 3 C", "atoms_like_it_with_itself": 2, "bond_lengths_ang": {"N": [1.81], "C": [1.86, 1.87, 1.88]}, "height_over_the_clean_face's_outermost_heavy_atom_ang": 2.7, "binding_energy_eV": {"r²SCAN": 106.1, "HSE06": 106.08, "PBEsol": 106.01}, "shifts": [{"from": "free SiMe3(NHSiMe3)'s Si bonded to N and 3 C", "eV": {"r²SCAN": 0.2, "HSE06": 0.17, "PBEsol": 0.13}, "initial-state_part_in_r²SCAN_eV": 1.57, "final-state_part_in_r²SCAN_eV": -1.37}], "in_r²SCAN": {"bader_charge_without_and_with_the_hole_e": [2.84, 2.02], "species'_gain_of_bader_electrons_with_the_hole": 0.16, "correction_for_the_hole's_images_already_included_eV": 2.59}}, {"line": "N 1s", "atom": "N2", "which_is": "N in SiMe3(NHSiMe3), bonded to H and 2 Si, and to In of the surface", "atoms_like_it_with_itself": 1, "bond_lengths_ang": {"H": [1.03], "Si": [1.81, 1.81], "surface In": [2.5]}, "height_over_the_clean_face's_outermost_heavy_atom_ang": 1.7, "binding_energy_eV": {"r²SCAN": 403.51, "HSE06": 403.53, "PBEsol": 403.5}, "shifts": [{"from": "free SiMe3(NHSiMe3)'s N bonded to H and 2 Si", "eV": {"r²SCAN": 0.4, "HSE06": 0.42, "PBEsol": 0.31}, "initial-state_part_in_r²SCAN_eV": 2.34, "final-state_part_in_r²SCAN_eV": -1.94}], "in_r²SCAN": {"bader_charge_without_and_with_the_hole_e": [-1.92, -1.57], "species'_gain_of_bader_electrons_with_the_hole": 0.23, "correction_for_the_hole's_images_already_included_eV": 2.44}}, {"line": "C 1s", "atom": "C3", "which_is": "C in SiMe3(NHSiMe3), bonded to 3 H and Si", "atoms_like_it_with_itself": 6, "bond_lengths_ang": {"H": [1.09, 1.09, 1.09], "Si": [1.86]}, "height_over_the_clean_face's_outermost_heavy_atom_ang": 3.9, "binding_energy_eV": {"r²SCAN": 289.64, "HSE06": 289.62, "PBEsol": 289.62}, "shifts": [{"from": "free SiMe3(NHSiMe3)'s C bonded to 3 H and Si", "eV": {"r²SCAN": 0.05, "HSE06": 0.02, "PBEsol": -0.01}, "initial-state_part_in_r²SCAN_eV": 1.18, "final-state_part_in_r²SCAN_eV": -1.13}], "in_r²SCAN": {"bader_charge_without_and_with_the_hole_e": [-0.69, -1.4], "species'_gain_of_bader_electrons_with_the_hole": 0.13, "range_of_the_like_atoms'_initial-state_shifts_from_this_one_eV": [-0.16, 0.15], "correction_for_the_hole's_images_already_included_eV": 2.76}}, {"line": "In 3d5/2", "atom": "In4", "which_is": "surface In bonded to 3 P, and to N of the species", "atoms_like_it_with_itself": 1, "bond_lengths_ang": {"P": [2.54, 2.55, 2.58], "species N": [2.5]}, "height_over_the_clean_face's_outermost_heavy_atom_ang": -0.3, "binding_energy_eV": {"r²SCAN": 449.36, "HSE06": 449.34, "PBEsol": 449.23}, "shifts": [{"from": "the substrate's own line", "eV": {"r²SCAN": 0.14, "HSE06": 0.16, "PBEsol": 0.11}, "initial-state_part_in_r²SCAN_eV": -0.06, "final-state_part_in_r²SCAN_eV": 0.2}], "in_r²SCAN": {"bader_charge_without_and_with_the_hole_e": [0.97, 1.12], "correction_for_the_hole's_images_already_included_eV": 2.14}}], "agreement_of_the_functionals": {"shifts_whose_sign_they_agree_on": 3, "shifts_whose_sign_they_disagree_on": 0, "other_shifts_within_0.1_eV_of_zero_in_one_or_more": 1, "their_mean_span": "0.07 eV, or 36% of the shifts' mean size"}, "clean_face's_top_atoms'_binding_energies_in_r²SCAN_eV": ["In bonded to 3 P, 0.7 Å deep: 449.51"], "structure": {"about": "In Å, with z along the outward normal. The atoms with lines are numbered, and the rest of the species and the slab's nearest atoms follow.", "cell_ang": [[12.486, 0.0, 0.0], [0.0, 11.772, 0.0], [0.0, 0.0, 24.0]], "atoms": ["Si1 0.00 0.00 0.00", "N2 -1.52 0.26 -0.95", "C3 0.14 1.36 1.27", "In4 -1.44 1.75 -2.95", "Si -2.99 0.60 0.04", "C -2.94 2.38 0.62", "H -2.23 2.99 0.06", "H -3.92 2.85 0.49", "H -2.68 2.44 1.68", "C -4.52 0.18 -0.96", "H -4.30 0.08 -2.02", "H -5.29 0.95 -0.80", "H -4.94 -0.78 -0.65", "C -3.11 -0.50 1.55", "H -2.35 -0.31 2.31", "H -3.08 -1.56 1.28", "H -4.08 -0.31 2.01", "C 1.56 0.09 -1.05", "C -0.07 -1.68 0.81", "H 2.26 -0.69 -0.74", "H 2.02 1.07 -0.89", "H 1.35 -0.07 -2.10", "H 0.15 2.34 0.80", "H -0.63 1.34 2.04", "H 1.10 1.23 1.78", "H 0.95 -1.99 1.07", "H -0.47 -2.43 0.13", "H -0.67 -1.69 1.72", "H -1.70 -0.60 -1.47", "P 0.63 3.19 -2.66", "P -3.52 3.19 -2.71", "P -1.43 0.04 -4.88", "In -5.60 1.94 -3.34", "In 2.70 1.93 -3.32", "P 0.63 -2.84 -2.72", "P -3.48 -2.81 -2.69", "P 2.71 0.01 -4.96", "P -5.59 0.00 -4.96", "In 0.62 -1.47 -4.91", "In -3.49 -1.47 -4.90"]}, "run_times": ["the ground state of a slab in VASP, in PBEsol and then r²SCAN, with its answer to a field (88 atoms): 1,099 s on 16 vCPUs (AMD EPYC).", "the ground state of a slab in VASP, in PBEsol and then r²SCAN and then HSE06 (88 atoms): 1,479 s on 16 vCPUs (Intel Xeon).", "a core hole of a slab in VASP, in PBEsol and then r²SCAN, 4 runs (88 atoms): 366 to 531 s each on 16 vCPUs (AMD EPYC, Intel Xeon).", "a core hole of a slab in VASP, in PBEsol and then r²SCAN and then HSE06, 4 runs (88 atoms): 1,014 to 1,922 s each on 16 vCPUs (AMD EPYC, Intel Xeon)."]}